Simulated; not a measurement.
{"formula": "Lu2Ni3Si5", "space_group": "Ibam", "property": "plasma frequency and Fermi velocity", "method": {"name": "r²SCAN", "program": "The DFT code and BoltzTraP2 26.3.1", "known_error": "In our tests on 28 metals, its plasma frequencies missed the measured ones by 13% in the median and were mostly too high, most of all in the magnets Fe and FeSn, at 1.7 and 2.6 times the measured."}, "notes": ["BoltzTraP2 interpolated the bands from 2178 irreducible k-points. The sums over the Fermi surface are at 300 K, without spin–orbit coupling. The plasma frequency is Drude's, unscreened. All electrons are taken to have one mean free path λ, which isn't calculated. Correlations that make electrons heavier are left out."], "structure": {"cell": {"a": 9.505, "b": 10.862, "c": 5.561}, "sites": [["Lu", "8j", 0.2351, 0.3683, 0], ["Ni", "4a", 0, 0, 0.25], ["Ni", "8j", 0.1146, 0.6344, 0], ["Si", "4b", 0.5, 0, 0.25], ["Si", "8g", 0, 0.234, 0.25], ["Si", "8j", 0.1533, 0.1068, 0]], "relaxed_in": "r²SCAN", "starting_structure": "a calculated one from the Materials Project"}, "values": {"plasma_frequency_eV": 3.36, "rms_fermi_velocity_1e5_m_per_s": 5.06, "resistivity_times_mean_free_path_1e-16_ohm_m2": 23.8, "lowest_plasma_frequency_eV": 2.75, "highest_plasma_frequency_eV": 3.71, "resistivity_times_mean_free_path_along_best_axis_1e-16_ohm_m2": 19.6, "resistivity_times_mean_free_path_along_worst_axis_1e-16_ohm_m2": 33.7}, "ground_state": {"method": "r²SCAN", "program": "dft", "energy_above_hull_meV_per_atom": 0, "magnetic_order": "none"}, "notes_on_the_results": {"notes": ["The plasma frequency is 3.71 eV along c, 3.56 along b and 2.75 along a, with a root mean square of 3.36. On their own k-mesh, these sums have 0.24 states per eV and atom at the Fermi level.", "The resistivity times λ is 19.6 × 10⁻¹⁶ Ω m² along c, 22.0 along b and 33.7 along a, with a harmonic mean of 23.8."]}, "run_times": {"this_property": ["r²SCAN single point with band energies, 13 runs (20 atoms, 160 k-points): from 14 s (bands at 54 k-points) to 68 s (bands at 320 k-points) on 16 vCPUs (AMD EPYC), summing to 10 min.", "BoltzTraP2, band interpolation and Boltzmann transport, 5 runs (20 atoms, 5 bands): from 3 s (54 irreducible k-points) to 25 s (2,178 irreducible k-points) on 4 vCPUs (AMD EPYC), summing to 40 s.", "Together these used 2.7 vCPU-hours."]}}